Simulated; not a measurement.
{"property": "core-level binding energies and their shifts (XPS)", "surface": "Si(100)-(2×1), with one OH and one H on each dimer, and every OH on the same side of the row", "species": "HfCp(NMe2)3 ((cyclopentadienyl)tris(dimethylamido)hafnium), adsorbed whole. No atom of it is within bonding distance of the surface. It accepts 2 hydrogen bonds.", "structure_from": "r²SCAN+rVV10 in our DFT code relaxed it, after a search with a learned potential. It's the lowest structure found in which the adsorbate stays whole, and its reactions, which may lead lower, weren't searched for. In that functional it lies at -1.00 eV from the clean slab and the free adsorbate.", "series": ["Core levels after adsorption of compounds of Hf on Si(100)-(2×1), with one OH and one H on each dimer, and every OH on the same side of the row, changing the ligands", "Core levels after adsorption of HfCp(NMe2)3 on the hydroxylated (100) faces of Si and Ge, changing the share of Ge", "Core levels after adsorption of HfCp(NMe2)3 on Si(100), changing how the surface is ended"], "slab": "The slab was cut from the bulk crystal, with 7 atomic layers and an H-capped back. The lowest 2 layers and their H are held. The best arrangements from annealing with the learned potential PET-MAD-S were at most 0.01 eV lower in DFT. Here its cell has 56 Si, 47 H, 4 O, Hf, 11 C and 3 N in all, on 1.18 nm², which makes 0.85 of the added species per nm². The clean face is metastable, as a rearranged form of a slab of 84 atoms lies about 0.8 eV lower in r²SCAN+rVV10.", "definition": "A binding energy is the energy that takes one electron out of that atom's core shell, with the other electrons relaxed and the nuclei held, as in the main line of an X-ray photoelectron spectrum (XPS). It counts from the clean face's vacuum level, with the substrate's own lines held where they are on the clean face, as spectra are aligned in practice. A measured spectrum counts from the sample's Fermi level, and so lies several eV lower, so it's the distances between the lines here, the substrate's included, that compare with one. A shift is this line less the other, so that a positive one is a higher binding energy. Its initial-state part is the change in the depth of the shell's Kohn–Sham level without a hole, and its final-state part is the rest, which is negative where the hole is better screened. Satellites, multiplets and vibrations are left out.", "method": "Plane-wave PAW DFT in VASP 6.6.1, in r²SCAN, HSE06 and PBEsol, all on that one structure, with a cutoff of 450 eV, real-space projectors, Gaussian smearing of 0.05 eV, a shifted 2×2 mesh, and the Coulomb kernel cut off across the vacuum. The PAW files are Si_GW, H, O, Hf_sv_GW, C and N_GW. Each energy is the difference of two self-consistent total energies, with and without the hole (ΔSCF). The hole is spherical and has no spin, and the rest of the core is frozen. The runs have no spin. The electron leaves the slab. Our own classical correction turns the thin slab, with a hole in every cell, into a thick solid with one hole. It treats the hole as a charge in a layered dielectric (after Komsa and Pasquarello, Phys. Rev. Lett. 110, 095505, 2013), whose permittivity is the slab's own answer to a field in r²SCAN. With a hole the bands' fillings are held, with few or no empty bands, so VASP's warnings of too few bands and of their order are expected. The energy is minimised until a step gains under 3 meV, or for at most 16 steps (twice, if those still gain over 30), in PBEsol from the ground state's orbitals, and then in each other functional from the last one's. That aims at the state which grows out of the ground state, though where the hole pulls an empty level down, electrons can drift into it. HSE06 took one point of that mesh, plus r²SCAN's change from there to the whole mesh. Charges are Bader's, from critic2, and count the hole's own. They're only a rough guide to a shift, since a hole makes its atom's basin swell, and the border between two atoms of one element moves easily. So a species' gain of Bader electrons overstates what the hole draws from the slab, most of all where its atom is bonded to the surface. A bond here is a distance within about 0.4 Å of the sum of two covalent radii.", "scale": "The calculation gives only differences, so each functional is made to match one measured line of each element, which no shift depends on: Hf 4f7/2 at 14.2 eV from the Fermi level in hafnium (as given by the X-Ray Data Booklet), with HSE06 made to match r²SCAN on HfCl4 gas instead; N 1s at 405.52 eV in NH3 gas (as given by Jana and Herbert, 2023); C 1s at 290.84 eV in CH4 gas (as given by Wang and Chong, 2025); Si 2p3/2 at 107.1 eV in SiH4 gas (our estimate from the 107.3 eV that Ozaki et al., 2016 give for Si 2p, which we take for the doublet's centre). ", "known_errors": "Our lab check was on bare and ended faces of Si, Ge, diamond and SiC, small organic molecules on Si and Ge, and bare III–V faces. r²SCAN missed 31 measured shifts between two lines of one element in one sample by 0.12 eV on average, or 25% of their mean size (HSE06 by 0.12 eV and PBEsol by 0.14 eV), and by 0.6 at most, and had the right sign in 24 of the 25 of 0.2 eV or more. It missed 6 distances between lines of unlike elements by 0.17 eV on average, or 0.06% (HSE06 by 0.16 eV and PBEsol by 0.24 eV), and by 0.3 at most. In a change of those from one species or surface to another it missed by 0.23 eV, or 25% of the changes' mean size. That met our own marks. It had no case like this one, with such a species on this sort of substrate, so these values' errors may be larger. A transition metal's own line in a compound is less sure: r²SCAN missed 6 measured shifts of Ti, Cr, Fe and Co between gases by 0.45 eV on average, or 18% (HSE06 by 0.30 eV). The scale of Hf is set in a metallic crystal, and carries over to other materials less well. On such scales r²SCAN's binding energies of gases were off from measurements by -0.1 to +0.1 eV for Sn, -1.2 to -0.3 eV for Ti, -1.1 to -0.3 eV for Cr, +0.3 to +0.4 eV for Fe and +0.2 to +0.9 eV for Co (at most 0.3%), and no other element was tested. A distance between such a line and another element's has that error too, and shifts between like compounds should be surer. On the molecules by which we chose the PAW files, r²SCAN's shifts differed on average from those of all-electron PySCF, whose whole core relaxes, by 0.04 eV for Hf (2%; 3 molecules; 0.25 eV in the final-state part alone), 0.04 eV for N (1%; 8 molecules; 0.02 eV in the final-state part alone), 0.05 eV for C (1%; 10 molecules; 0.03 eV in the final-state part alone) and 0.18 eV for Si (7%; 6 molecules; 0.11 eV in the final-state part alone). In tests on a few insulators and semiconductors, a line moved by 0.03 eV on average and 0.16 at most with the holes twice as far apart, at the same coverage (21 holes, in PBEsol); by 0.03 eV on average and 0.10 at most with a thicker slab (9 holes, in PBEsol); by 0.01 eV on average and 0.08 at most with a finer k-mesh (15 holes, in PBEsol); by 0.03 eV on average and 0.13 at most with a cutoff of 600 eV and exact projectors (9 holes, in r²SCAN). No shift of a surface species from a free molecule was checked against measurements, and such a one also has the error of the face's vacuum level. The lines are for this coverage, and include the field of the species in the other cells. In three PBEsol tests outside metals, a quarter of the coverage moved a line by 0.14 to 0.37 eV, or 14 to 27% of the species' change to the vacuum level. A line also depends on its structure: bonds 0.02 Å shorter moved one molecule's Hf 4f by 0.22 eV.", "substrate": {"about": "Its own lines are of a hole on one atom near the clean slab's middle, which is only 6 Å under its outermost atoms, moved by their initial-state shifts to the mean of that element's atoms there.", "binding_energy_eV": {"Si 2p3/2": {"r²SCAN": 103.57, "HSE06": 103.68, "PBEsol": 103.71}}, "standard_deviation_of_those_atoms'_levels_in_r²SCAN_eV": {"Si": 0.15}, "electronic_permittivity_in_the_slab's_middle_in_r²SCAN": 11.3, "change_of_the_vacuum_level_from_the_clean_face's_in_r²SCAN_eV": -0.77}, "lines": [{"line": "Hf 4f7/2", "atom": "Hf1", "which_is": "Hf in HfCp(NMe2)3 (which has no bond to the surface), bonded to 3 N and 5 C", "atoms_like_it_with_itself": 1, "bond_lengths_ang": {"N": [2.03, 2.06, 2.1], "C": [2.49, 2.49, 2.52, 2.54, 2.56]}, "height_over_the_clean_face's_outermost_heavy_atom_ang": 3.1, "binding_energy_eV": {"r²SCAN": 20.5, "HSE06": 20.45, "PBEsol": 20.2}, "shifts": [{"from": "free HfCp(NMe2)3's Hf bonded to 3 N and 5 C", "eV": {"r²SCAN": 0.05, "HSE06": 0.06, "PBEsol": 0.02}, "initial-state_part_in_r²SCAN_eV": 1.03, "final-state_part_in_r²SCAN_eV": -0.98}], "in_r²SCAN": {"bader_charge_without_and_with_the_hole_e": [2.28, 2.23], "species'_gain_of_bader_electrons_with_the_hole": 0.1, "correction_for_the_hole's_images_already_included_eV": 3.51}}, {"line": "N 1s", "atom": "N2", "which_is": "N in HfCp(NMe2)3 (which has no bond to the surface), bonded to 2 C and Hf", "atoms_like_it_with_itself": 3, "bond_lengths_ang": {"C": [1.45, 1.45], "Hf": [2.03]}, "height_over_the_clean_face's_outermost_heavy_atom_ang": 4.6, "binding_energy_eV": {"r²SCAN": 402.94, "HSE06": 402.97, "PBEsol": 403.11}, "shifts": [{"from": "free HfCp(NMe2)3's N bonded to 2 C and Hf (the mean of 3 such atoms, at 402.88 eV in r²SCAN, which lie from 402.71 to 402.98)", "eV": {"r²SCAN": 0.07, "HSE06": 0.1, "PBEsol": 0.03}, "initial-state_part_in_r²SCAN_eV": 0.94, "final-state_part_in_r²SCAN_eV": -0.87}], "in_r²SCAN": {"bader_charge_without_and_with_the_hole_e": [-1.29, -1.2], "species'_gain_of_bader_electrons_with_the_hole": 0.08, "range_of_the_like_atoms'_initial-state_shifts_from_this_one_eV": [-0.07, 0.21], "correction_for_the_hole's_images_already_included_eV": 3.65}}, {"line": "C 1s", "atom": "C3", "which_is": "C in HfCp(NMe2)3 (which has no bond to the surface), bonded to 3 H and N", "atoms_like_it_with_itself": 6, "bond_lengths_ang": {"H": [1.09, 1.1, 1.1], "N": [1.46]}, "height_over_the_clean_face's_outermost_heavy_atom_ang": 2.6, "binding_energy_eV": {"r²SCAN": 290.4, "HSE06": 290.42, "PBEsol": 290.34}, "shifts": [{"from": "free HfCp(NMe2)3's C bonded to 3 H and N", "eV": {"r²SCAN": -0.35, "HSE06": -0.34, "PBEsol": -0.39}, "initial-state_part_in_r²SCAN_eV": 0.7, "final-state_part_in_r²SCAN_eV": -1.05}], "in_r²SCAN": {"bader_charge_without_and_with_the_hole_e": [0.32, -0.74], "species'_gain_of_bader_electrons_with_the_hole": 0.08, "range_of_the_like_atoms'_initial-state_shifts_from_this_one_eV": [-0.36, 0.27], "correction_for_the_hole's_images_already_included_eV": 3.41}}, {"line": "C 1s", "atom": "C4", "which_is": "C in HfCp(NMe2)3 (which has no bond to the surface), bonded to H, 2 C and Hf", "atoms_like_it_with_itself": 5, "bond_lengths_ang": {"H": [1.08], "C": [1.42, 1.42], "Hf": [2.52]}, "height_over_the_clean_face's_outermost_heavy_atom_ang": 4.3, "binding_energy_eV": {"r²SCAN": 289.7, "HSE06": 289.81, "PBEsol": 289.74}, "shifts": [{"from": "free HfCp(NMe2)3's C bonded to H, 2 C and Hf", "eV": {"r²SCAN": -0.23, "HSE06": -0.22, "PBEsol": -0.25}, "initial-state_part_in_r²SCAN_eV": 0.69, "final-state_part_in_r²SCAN_eV": -0.92}], "in_r²SCAN": {"bader_charge_without_and_with_the_hole_e": [-0.02, -1.27], "species'_gain_of_bader_electrons_with_the_hole": 0.07, "range_of_the_like_atoms'_initial-state_shifts_from_this_one_eV": [-0.13, 0.05], "correction_for_the_hole's_images_already_included_eV": 3.59}}], "agreement_of_the_functionals": {"shifts_whose_sign_they_agree_on": 2, "shifts_whose_sign_they_disagree_on": 0, "other_shifts_within_0.1_eV_of_zero_in_one_or_more": 2, "their_mean_span": "0.05 eV, or 26% of the shifts' mean size"}, "structure": {"about": "In Å, with z along the outward normal. The atoms with lines are numbered, and the rest of the species and the slab's nearest atoms follow.", "cell_ang": [[10.872, 0.0, 0.0], [0.0, 10.872, 0.0], [0.0, 0.0, 27.0]], "atoms": ["Hf1 0.00 0.00 0.00", "N2 -0.60 -1.30 1.44", "C3 3.12 -0.67 -0.55", "C4 1.40 1.72 1.20", "C 1.32 2.19 -0.13", "C -0.03 2.51 -0.40", "C -0.79 2.24 0.77", "C 0.10 1.76 1.76", "H 2.29 1.38 1.71", "H 2.12 2.27 -0.85", "H -0.42 2.89 -1.33", "H -1.85 2.38 0.88", "H -0.17 1.46 2.76", "C 1.45 -2.22 -1.31", "N 1.70 -0.89 -0.75", "H 1.80 -2.29 -2.35", "H 1.98 -2.99 -0.75", "H 0.39 -2.47 -1.31", "H 3.32 0.34 -0.19", "H 3.54 -1.39 0.17", "H 3.68 -0.79 -1.49", "C -2.85 -0.67 -1.02", "N -1.52 -0.24 -1.43", "C -1.63 0.70 -2.55", "H -2.78 -1.44 -0.25", "H -3.45 0.17 -0.63", "H -3.40 -1.09 -1.87", "H -2.27 1.56 -2.29", "H -0.65 1.07 -2.85", "H -2.10 0.21 -3.41", "C -1.76 -1.02 2.27", "C 0.11 -2.47 1.92", "H -1.47 -0.85 3.32", "H -2.29 -0.13 1.92", "H -2.47 -1.85 2.25", "H 1.00 -2.65 1.32", "H -0.52 -3.37 1.87", "H 0.42 -2.34 2.96", "H -1.30 -1.64 -2.48", "H 1.63 0.10 -2.31", "H 4.02 -1.92 -3.33", "O 1.63 0.73 -3.07", "H 9.35 3.66 -3.27", "H 6.48 0.87 -3.26", "O -1.49 -2.41 -3.07", "H 1.20 -4.66 -3.28", "Si 6.21 1.24 -4.68", "Si 3.59 -1.53 -4.71", "H -3.47 -4.07 -2.76", "Si 8.05 2.14 -5.85", "Si 0.83 -4.25 -4.67", "Si 1.89 0.20 -4.61", "O 4.08 3.41 -3.12", "Si -0.91 -2.57 -4.61", "Si 0.04 -0.72 -5.78", "Si 8.97 3.97 -4.68"]}, "run_times": ["the ground state of a slab in VASP, in PBEsol and then r²SCAN, with its answer to a field (122 atoms): 836 s on 16 vCPUs (Intel Xeon).", "the ground state of a slab in VASP, in PBEsol and then r²SCAN and then HSE06 (122 atoms): 921 s on 16 vCPUs (Intel Xeon).", "a core hole of a slab in VASP, in PBEsol and then r²SCAN, 4 runs (122 atoms): 351 to 502 s each on 16 vCPUs (AMD EPYC, Intel Xeon).", "a core hole of a slab in VASP, in PBEsol and then r²SCAN and then HSE06, 4 runs (122 atoms): 660 to 853 s each on 16 vCPUs (AMD EPYC, Intel Xeon)."]}